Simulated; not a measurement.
{"formula": "Rb2ZrF6", "space_group": "P-3m1", "property": "the optical frequencies, with the atoms that move in each", "method": {"name": "lattice dynamics at Γ, starting from the crystal as relaxed in PBEsol", "program": "our DFT code", "run_in": "PBEsol", "as_run": ["Our DFT code calculated the vibrations at Γ by perturbation theory in PBEsol, for the relaxed crystal."], "in_general": "The harmonic frequencies at the zone centre of the primitive cell are calculated in the ground state's own method and magnetic order, for a metal or an insulator. They leave out the longitudinal shift, anharmonicity and the rest of the zone, so they can't show that a crystal is stable. Against 15 or more crystals' measurements, r²SCAN's and HSE06's highest frequency was typically 2 or 3% off, more if soft. Our DFT code gives the force constants, or VASP the forces on displaced atoms, from which our own scripts take them. The scripts impose the crystal's symmetry and the acoustic sum rule, and find the modes."}, "notes": ["Our DFT code calculated the vibrations at Γ by perturbation theory in PBEsol, for the relaxed crystal."], "caution": "Some of these results are doubtful; see the notes after them.", "structure": {"cell": {"a": 6.118, "c": 4.794}, "sites": [["Rb", "2d", "1/3", "2/3", 0.3055], ["Zr", "1a", 0, 0, 0], ["F", "6i", 0.1589, 0.8411, 0.7704]], "relaxed_in": "PBEsol", "starting_structure": "a measured one from the Crystallography Open Database"}, "values": {"lowest_optical_vibration_at_Γ_in_cm⁻¹": 11, "highest_vibration_at_Γ_without_the_longitudinal_shift_in_cm⁻¹": 569}, "notes_on_the_results": {"notes": ["Optical vibrations at Γ in cm⁻¹, each with the element that has the largest share of its kinetic energy: 11 (100% F), 64 (100% Rb), 68 (×2, 98% F), 72 (54% Rb), 76 (×2, 53% Rb), 76 (×2, 97% Rb), 134 (×2, 100% F), 138 (100% F), 161 (64% F), 209 (×2, 65% F), 223 (×2, 99% F), 241 (100% F), 456 (×2, 100% F), 483 (76% F), 492 (×2, 70% F), 569 (100% F). In a polar crystal these are the transverse frequencies.", "The lowest frequency is too near zero to tell whether the crystal would distort, since for such a vibration a real one under 20 cm⁻¹ can't be told from an imaginary one.", "Each element's frequency in cm⁻¹, if one of its atoms moved in every primitive cell, all in step, with the other atoms held, as a root mean square over sites and directions: Rb 67, Zr 285 and F 294. The root mean square of all the frequencies at Γ, with the three acoustic ones as zero, is 260 cm⁻¹."], "on_the_method": {"caveats": ["The lowest frequency is too near zero to tell whether the crystal would distort, since for such a vibration a real one under 20 cm⁻¹ can't be told from an imaginary one."]}}, "run_times": {"this_calculation": ["Our DFT code, PBEsol DFPT Γ-point phonons with their ground state (9 atoms, 80 k-points): 32 s on 4 vCPUs (AMD EPYC)."]}}